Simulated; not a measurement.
{"title": "The residual resistivity of Al (fcc) with W on sites of Al, 5.8 for each 100 of all its sites", "composition, at.%": {"Al": 94.2, "W": 5.8}, "the perfect crystal": "Al (fcc), Fm-3m (225)", "series": ["The residual resistivity of Al (fcc) with W on sites of Al", "The residual resistivity of Al (fcc) with defects, about 6 for each 100 of all the crystal's sites", "The residual resistivity of metals with W on sites of the host, about 6 for each 100 of all the crystal's sites"], "method": "The Kubo–Greenwood formula, summed by our own script on the levels and velocities of plane-wave PAW DFT in VASP 6.6.1, in r²SCAN, PBEsol and LDA, all on structures that PBEsol relaxed at 400 eV on 2×2×2 k-points. Each method has one self-consistent run on each cell, on 8 other inequivalent k-points, at 400 eV, with a Gaussian smearing of 0.1 eV and the PBE PAW datasets Al and W. The runs have no spin, and no moments were tried. A periodic cell conducts perfectly by itself, so each one's conductivity, as a mean over directions, was summed with an added scattering rate η of 0.1 to 0.5 eV (a Lorentzian's half width), and fitted to 1/(ρ + aη) + cη. The result is the cells' mean ρ, and the extrapolation is our own. The atoms are at rest, so it leaves out phonons, as well as grain boundaries, surfaces, spin–orbit coupling and localisation beyond the cell.", "structures found by": "Three supercells of different shapes each had 208 Al sites. In each, 12 random Al atoms were replaced by W. Each cell was shaken and relaxed on the learned potential PET-MAD, and PBEsol then relaxed its atoms and its cell. The disorder is frozen in, and wasn't annealed. We didn't calculate whether the crystal would hold so much, or would hold it in this form, so a real film may instead have other defects, clusters or a second phase.", "our tests": "We compared about 680 of our results with about 3 defects for each 100 sites, in PBEsol, with the dilute limit by another method and program, which they needn't match exactly. In hosts with ample carriers, about 530 defects with no spin gave a median of 0.99 times that limit, with four fifths between 0.78 and 1.22 times, and all between 0.3 and 2.5. Another 70 weak scatterers, whose limit is under 5 µΩ·cm, gave 0.8 to 2.3 times, and 34 that were run with spin 0.2 to 1.9. In semimetals and other hosts with few carriers, 46 gave 0.1 to 3.3 times. That leaves out the cases that we call unresolved and ten whose guests lay in another place, and no larger amount was compared. The functionals share these errors, so their spread is no bound on them.", "lab check": "This method narrowly passed its lab check on crystals. r²SCAN (or PBEsol, for three with moments) was off by a factor of 1.32 on average, where our limit for passing is 1.35, against the measured residual resistivities of 21 crystals with 2 to 26% of vacancies or solutes. It gave 0.6 to 1.3 times the measured value, but 3.5 times for one nitride whose perfect crystal is unstable. It put in the right order all ten pairs that differ only in amount, and whose measured values differ by over 20%. None had interstitials or exchanged atoms, and none was of NiAl, TiN, Ru, Mo, Rh or Ir.", "results": {"r²SCAN": {"the residual resistivity, in µΩ·cm": 44.8, "the same from each cell alone, µΩ·cm": [48.1, 43.3, 43.0], "the same from η of 0.2 to 0.6 eV, µΩ·cm": 45.9, "the same for the perfect crystal, which should give zero, µΩ·cm": 0.0, "states at the Fermi level, per eV and atom": 0.38, "the perfect crystal's states there": 0.41}, "PBEsol": {"the residual resistivity, in µΩ·cm": 42.8, "the same from each cell alone, µΩ·cm": [46.1, 42.3, 39.8], "the same from η of 0.2 to 0.6 eV, µΩ·cm": 43.8, "the same for the perfect crystal, which should give zero, µΩ·cm": 0.1, "states at the Fermi level, per eV and atom": 0.41, "the perfect crystal's states there": 0.43}, "LDA": {"the residual resistivity, in µΩ·cm": 42.3, "the same from each cell alone, µΩ·cm": [45.7, 42.2, 39.1], "the same from η of 0.2 to 0.6 eV, µΩ·cm": 43.3, "the same for the perfect crystal, which should give zero, µΩ·cm": 0.1, "states at the Fermi level, per eV and atom": 0.41, "the perfect crystal's states there": 0.42}}, "the methods' range, as % of their mean": 6, "the resistivity over the number of defects for each 100 of all the sites, µΩ·cm": {"r²SCAN": 7.8, "PBEsol": 7.4, "LDA": 7.3}, "each element's rough share of the states at the Fermi level within the atoms' spheres, in r²SCAN, %": {"Al": 57, "W": 43}, "the relaxed cells, in PBEsol": {"density, g/cm³": 3.76, "the perfect crystal's density, g/cm³": 2.76, "swelling over the perfect crystal with as many sites, % by volume (unsure by 0.5 points or more)": -1.9, "the largest principal strain of any cell against the perfect crystal, at equal volumes, % (unsure by up to 2 points)": 0.7, "rms move of the atoms from their sites, Å": 0.08, "shortest and typical distance from an atom of the first element to the nearest of the second, Å": {"W–W": [2.72, 3.55], "W–Al": [2.69, 2.73], "Al–Al": [2.64, 2.76]}}, "the first cell": {"vectors, Å": [[3.988, -10.005, 9.948], [3.983, -8.0, -11.933], [13.988, 6.019, 0.003]], "atoms, Å": [["Al", 17.96, -3.97, -9.99], ["Al", 17.99, -5.95, -7.97], ["Al", 18.0, -7.96, -5.95], ["Al", 15.95, -11.98, -3.98], ["Al", 17.93, -10.05, -3.93], ["Al", 19.95, -8.06, -3.92], ["Al", 15.92, -13.93, -1.97], ["Al", 19.88, -10.05, -1.98], ["Al", 11.94, -5.95, -9.89], ["Al", 13.97, -3.96, -9.94], ["Al", 15.92, -1.98, -10.0], ["Al", 10.04, -10.01, -7.86], ["Al", 11.94, -7.95, -7.86], ["Al", 13.97, -5.97, -7.92], ["Al", 15.99, -3.96, -7.97], ["Al", 9.97, -12.02, -5.98], ["Al", 12.0, -9.99, -5.99], ["Al", 14.02, -7.96, -5.98], ["Al", 16.01, -5.96, -5.96], ["Al", 17.98, -3.95, -5.89], ["Al", 10.03, -13.95, -3.99], ["Al", 12.02, -11.96, -4.02], ["Al", 13.97, -10.02, -4.0], ["Al", 15.96, -8.04, -4.01], ["Al", 18.0, -5.96, -3.95], ["Al", 10.04, -15.94, -1.97], ["Al", 11.99, -13.91, -1.95], ["Al", 13.89, -11.97, -1.91], ["Al", 15.98, -10.03, -1.94], ["Al", 17.92, -7.97, -1.98], ["Al", 16.02, -12.03, 0.04], ["Al", 17.91, -10.01, -0.06], ["Al", 19.96, -8.02, -0.05], ["Al", 6.03, -7.99, -9.93], ["Al", 8.02, -6.04, -9.89], ["Al", 9.93, -3.94, -9.85], ["Al", 5.97, -9.98, -7.97], ["Al", 8.04, -8.07, -7.88], ["Al", 9.92, -6.02, -7.9], ["Al", 11.97, -3.92, -7.93], ["Al", 14.03, -1.93, -7.89], ["Al", 15.95, 0.0, -8.03], ["Al", 5.96, -11.94, -5.91], ["Al", 8.0, -9.97, -5.92], ["Al", 11.87, -5.95, -5.98], ["Al", 13.96, -3.91, -5.93], ["Al", 15.99, -1.92, -5.88], ["Al", 7.94, -11.95, -3.99], ["Al", 10.08, -10.01, -4.01], ["Al", 11.98, -7.99, -4.04], ["Al", 13.94, -6.02, -4.01], ["Al", 15.93, -4.02, -3.97], ["Al", 7.99, -13.98, -1.99], ["Al", 10.0, -11.99, -1.92], ["Al", 12.01, -10.0, -1.93], ["Al", 14.01, -8.02, -1.93], ["Al", 15.97, -6.04, -1.98], ["Al", 17.97, -3.96, -2.02], ["Al", 7.98, -16.01, -0.02], ["Al", 10.05, -13.98, 0.03], ["Al", 14.03, -9.98, 0.03], ["Al", 17.93, -6.03, -0.02], ["Al", 15.93, -9.98, 1.93], ["Al", 17.92, -8.03, 1.96], ["Al", 3.97, -7.99, -7.92], ["Al", 6.03, -6.0, -7.93], ["Al", 5.96, -8.0, -5.92], ["Al", 8.05, -6.03, -6.0], ["Al", 9.91, -3.89, -6.1], ["Al", 11.92, -1.96, -5.98], ["Al", 13.99, 0.03, -5.91], ["Al", 8.02, -8.09, -4.03], ["Al", 9.95, -6.03, -4.01], ["Al", 11.91, -3.96, -3.98], ["Al", 14.02, -1.92, -3.92], ["Al", 5.95, -11.97, -2.02], ["Al", 7.96, -10.01, -2.02], ["Al", 10.0, -8.07, -1.95], ["Al", 11.97, -6.03, -1.99], ["Al", 13.99, -3.98, -1.99], ["Al", 16.02, -1.93, -1.99], ["Al", 7.93, -12.02, 0.0], ["Al", 10.02, -10.04, 0.06], ["Al", 11.93, -7.93, 0.05], ["Al", 14.02, -6.02, -0.02], ["Al", 15.97, -3.98, -0.02], ["Al", 7.92, -14.04, 1.98], ["Al", 9.99, -12.08, 1.94], ["Al", 12.04, -9.96, 1.93], ["Al", 14.0, -7.95, 1.96], ["Al", 15.99, -6.05, 1.96], ["Al", 17.93, -3.97, 1.96], ["Al", 13.94, -10.04, 3.93], ["Al", 15.93, -8.05, 4.07], ["Al", 17.96, -6.05, 3.99], ["Al", 3.99, -5.98, -5.92], ["Al", 6.07, -3.99, -6.0], ["Al", 8.03, -2.02, -6.14], ["Al", 4.0, -7.97, -3.97], ["Al", 6.11, -5.95, -4.01], ["Al", 8.02, -3.95, -3.99], ["Al", 9.9, -2.02, -3.93], ["Al", 11.87, -0.04, -3.95], ["Al", 14.0, 1.97, -3.93], ["Al", 5.98, -8.02, -2.06], ["Al", 8.02, -6.1, -2.02], ["Al", 9.94, -3.96, -2.0], ["Al", 12.03, -1.95, -1.98], ["Al", 14.03, 0.03, -1.97], ["Al", 5.96, -9.99, 0.04], ["Al", 7.97, -8.05, 0.01], ["Al", 9.93, -5.97, 0.0], ["Al", 11.98, -3.95, -0.06], ["Al", 14.04, -1.9, -0.03], ["Al", 5.92, -12.04, 2.0], ["Al", 7.98, -10.05, 2.01], ["Al", 9.96, -7.98, 2.01], ["Al", 11.95, -5.92, 1.98], ["Al", 14.03, -3.96, 1.91], ["Al", 16.0, -1.89, 1.94], ["Al", 7.97, -12.07, 4.0], ["Al", 10.05, -10.08, 3.94], ["Al", 11.99, -7.99, 3.99], ["Al", 13.99, -5.98, 3.96], ["Al", 16.0, -3.98, 3.93], ["Al", 13.93, -8.02, 6.03], ["Al", 15.96, -6.0, 6.01], ["Al", 17.97, -3.97, 5.98], ["Al", 15.97, 1.95, -5.92], ["Al", 3.98, -4.02, -3.94], ["Al", 6.03, -2.06, -3.97], ["Al", 7.99, -0.09, -3.97], ["Al", 4.01, -6.02, -2.0], ["Al", 6.03, -4.03, -2.0], ["Al", 9.89, -0.08, -1.96], ["Al", 11.97, 1.98, -1.92], ["Al", 13.98, 4.01, -1.95], ["Al", 4.0, -7.94, -0.02], ["Al", 6.09, -5.98, 0.0], ["Al", 7.98, -3.98, -0.06], ["Al", 9.89, -2.04, -0.02], ["Al", 11.88, -0.04, 0.01], ["Al", 14.03, 1.97, 0.0], ["Al", 6.01, -7.96, 2.02], ["Al", 8.01, -5.96, 2.07], ["Al", 9.9, -3.96, 2.0], ["Al", 11.96, -2.0, 1.99], ["Al", 14.02, 0.03, 1.95], ["Al", 5.96, -10.01, 3.96], ["Al", 8.02, -8.07, 4.01], ["Al", 9.96, -5.95, 4.03], ["Al", 12.0, -3.98, 3.97], ["Al", 14.01, -1.97, 3.95], ["Al", 15.97, 0.03, 4.03], ["Al", 5.96, -11.96, 5.97], ["Al", 8.01, -10.04, 5.96], ["Al", 10.02, -8.06, 5.96], ["Al", 11.94, -5.93, 5.96], ["Al", 14.02, -3.99, 5.91], ["Al", 15.97, -2.02, 6.0], ["Al", 11.93, -7.92, 7.98], ["Al", 13.94, -5.95, 7.97], ["Al", 15.93, -4.0, 8.01], ["Al", 2.0, -4.03, -1.98], ["Al", 3.93, -2.01, -2.0], ["Al", 6.03, -0.06, -2.01], ["Al", 3.98, -4.02, -0.05], ["Al", 6.03, -2.04, -0.02], ["Al", 7.95, -0.06, -0.04], ["Al", 9.9, 1.97, 0.01], ["Al", 11.93, 4.04, 0.0], ["Al", 4.01, -5.96, 1.94], ["Al", 6.06, -3.99, 2.02], ["Al", 7.97, -2.01, 2.11], ["Al", 9.92, -0.04, 2.0], ["Al", 11.97, 2.0, 1.93], ["Al", 3.97, -7.97, 3.97], ["Al", 6.04, -5.95, 4.0], ["Al", 9.95, -2.01, 4.03], ["Al", 12.0, 0.03, 3.98], ["Al", 6.0, -7.97, 5.95], ["Al", 8.03, -5.95, 5.94], ["Al", 11.97, -2.03, 5.94], ["Al", 6.0, -9.95, 7.97], ["Al", 8.01, -7.97, 7.93], ["Al", 9.96, -5.89, 7.94], ["Al", 2.0, -1.94, 0.0], ["Al", 4.04, -0.01, -0.02], ["Al", 5.98, 2.02, -0.01], ["Al", 2.01, -4.03, 1.95], ["Al", 4.02, -2.04, 1.99], ["Al", 6.03, -0.03, 1.99], ["Al", 3.94, -4.0, 4.0], ["Al", 3.97, -5.99, 6.01], ["Al", 3.99, -8.01, 7.99], ["Al", 8.02, -17.97, -1.98], ["W", 17.92, -12.04, -2.0], ["W", 10.01, -8.02, -5.93], ["W", 12.01, -11.95, 0.07], ["W", 15.97, -8.0, -0.01], ["W", 14.02, -11.93, 1.91], ["W", 7.95, -4.09, -7.99], ["W", 5.98, -9.99, -3.97], ["W", 16.01, 0.05, -3.93], ["W", 16.03, 0.05, -0.01], ["W", 7.92, -2.04, -1.98], ["W", 8.0, -3.99, 4.04], ["W", 10.0, -3.97, 5.93]]}, "run_times": ["relaxations with the learned potential PET-MAD, and not DFT, 4 runs (208 atoms): 33 to 49 s each on 4 vCPUs (AMD EPYC, Intel Xeon).", "PBEsol relaxation, in VASP, 4 runs (208 atoms): 243 to 1,411 s each on 32 vCPUs (AMD EPYC).", "r²SCAN single point with optical matrix elements, in VASP, 6 runs (208 atoms): 614 to 1,967 s each on 32 vCPUs (AMD EPYC, Intel Xeon).", "PBEsol single point with optical matrix elements, in VASP, 6 runs (208 atoms): 307 to 1,872 s each on 32 vCPUs (AMD EPYC, Intel Xeon).", "LDA single point with optical matrix elements, in VASP, 6 runs (208 atoms): 200 to 943 s each on 32 vCPUs (AMD EPYC)."]}